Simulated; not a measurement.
{"formula": "In3GaO6", "space_group": "Ia-3", "property": "point defect", "of": {"defect": "In vacancy"}, "method": {"name": "r²SCAN supercell at one k-point, searched from several starting structures in PBEsol, corrected for its size, and set against HSE06's band edges", "program": "VASP 6.6.1, with our DFT code for the band edges and the permittivity, and pydefect 0.10.1 for the correction", "known_error": "This sort of defect wasn't checked systematically, but donors' levels deeper than 0.1 eV were 0.4 eV from measured ones on average, and anion vacancies' 0.6 eV, and localised holes were up to 0.8 eV too deep; formation energies were 0.5 eV off for Schottky and Frenkel pairs, nearly all in halides, and a like calculation of neutral oxygen vacancies was 0.8 eV off."}, "notes": ["O₂ is taken as no richer than at 1000 K and 1 bar, and all else is at 0 K.", "The remaining notes are on the crystal's structure and ground state.", "The gap of an oxide of Zn, Cd, In or tetravalent Sn in r²SCAN is often half the real one."], "caution": "Some of these results are doubtful; see the notes after them.", "values": {"host_band_gap_eV": 2.75, "stable_charges": null, "transition_levels": [{"charges": "+3/+2", "above_valence_band_eV": 0.13, "below_conduction_band_eV": 2.62}, {"charges": "+2/+1", "above_valence_band_eV": 0.95, "below_conduction_band_eV": 1.8}, {"charges": "+1/0", "above_valence_band_eV": 1.34, "below_conduction_band_eV": 1.41}, {"charges": "0/-1", "above_valence_band_eV": null, "below_conduction_band_eV": null}, {"charges": "-1/-2", "above_valence_band_eV": null, "below_conduction_band_eV": null}, {"charges": "-2/-3", "above_valence_band_eV": 2.15, "below_conduction_band_eV": 0.59, "kind": "hole localised at the defect"}], "formation_energy_with_fermi_level_at_valence_band_top_eV": {"+3": 2.93, "+2": 3.06, "+1": 4.01, "0": 5.34, "-1": null, "-2": 9.11, "-3": 11.27}, "formation_energy_with_fermi_level_in_mid_gap_eV": null, "growth_for_these_energies": {"favours_the_defect": "most", "chemical_potentials_from_elements_at_0_K_eV": {"In": -2.98}, "in_equilibrium_with": ["the phases into which the crystal would decompose, in its place", "O₂ gas at 1000 K and 1 bar", "solid In₂O₃ from the Materials Project"]}, "opposite_growth": {"chemical_potentials_from_elements_at_0_K_eV": {"In": -0.03}, "in_equilibrium_with": ["the phases into which the crystal would decompose, in its place", "solid In₂O₃ from the Materials Project", "solid InO from Alexandria"], "adds_to_formation_energy_eV": 2.95}, "unpaired_electrons": {"+3": 0, "+2": 1, "+1": 0, "0": 1, "-1": 0, "-2": 1, "-3": 0}}, "structure": {"cell": {"a": 9.935}, "sites": [["In", "24d", 0.2864, 0, 0.25], ["Ga", "8a", 0, 0, 0], ["O", "48e", 0.0868, 0.1331, 0.6291]], "relaxed_in": "r²SCAN", "starting_structure": "an ordered model of a disordered alloy, made by putting other elements into a structure from the Materials Project or the Crystallography Open Database and relaxing it with the learned potential PET-OMat"}, "ground_state": {"method": "r²SCAN", "program": "our DFT code", "energy_above_hull_meV_per_atom": 39, "magnetic_order": "none"}, "notes_on_the_results": {"notes": ["Charges from +3 to −3 were calculated, in a supercell of 80 atoms whose images lie 9.9 Å apart. There, at one mean-value k-point, away from Γ, VASP relaxed 58 defect structures with PBEsol, and then, with r²SCAN, the best at each charge that the defect held. A relaxation stops, often at its first step in the second functional, once it is predicted to gain under 4 meV more in the first or 8 meV in the second, and that gain is counted. One that runs out of steps may have up to 50 meV left. The size correction (after Kumagai and Oba) uses a static permittivity of 11.2.", "Aligned by the mean electrostatic potential, HSE06's valence-band top lies 0.74 eV below r²SCAN's, and its conduction-band bottom 0.23 eV above r²SCAN's, whose gap is 1.78 eV with the supercell's settings. Unless it is said below, a deep level stays put while those edges move, so its depth changes by that edge's shift.", "At the level (−2/−3) the hole is localised on a single O (one with 1 Ga and 2 In neighbours). Its energy is taken from the orbital that it empties, in the distorted cell with that orbital filled, since r²SCAN would spread it out, and moves with the valence-band top from r²SCAN to HSE06.", "At a charge of −3, its 6 nearest O (at first 2.13 to 2.22 Å away) move about 0.15 Å outwards. At a charge of 0, with one unpaired electron and 88% of the atoms' spin on two O, its 6 nearest O (at first 2.13 to 2.22 Å away) move by up to 0.2 Å outwards and 0.3 Å inwards, and two O have formed a bond of 1.34 Å. At a charge of +1, one O atom nearby moves 2.5 Å, into the empty site, and then has 2 O at 1.47 Å. At a charge of +2, with one unpaired electron and 59% of the atoms' spin on two O, one O atom nearby moves 2.7 Å, into the empty site, and then has 2 O at 1.44 Å. At a charge of +3, one O atom nearby moves 2.7 Å, into the empty site, and then has 2 O at 1.36 Å. At a charge of −2 the defect has the localised hole. 78% of its orbital is on one O. The O's bond to Ga, of 1.92 Å, lengthens by 0.13 Å, and its 2 bonds to In, of 2.05 to 2.11 Å, lengthen by between 0.10 and 0.14 Å.", "These energies put the crystal 39 meV per atom above its competing phases of other formulas, so it is taken as level with them, which narrows the chemical potentials' range or fixes them.", "At a charge of +1 the defect can capture an electron from the conduction-band bottom, which frees 1.41 eV. Its luminescence isn't settled, since with the atoms held the charge of 0 didn't stay on the defect, so these numbers are only for information. The atoms then rearrange, by 12.4 amu^½ Å in mass-weighted distance, and give 1.98 eV to phonons, which is more than that, so it gives off no light. Of that relaxation, 0.19 eV is the correction for the cell's size, mostly for the ions' polarisation beyond it. The motion and its forces are only those within the cell. An atom moves by 1.5 Å or more, so that distance is too long if a like site lies nearer. By the forces that set off that motion, the phonons' mean energy is 7 meV, and so the Huang–Rhys factor is 271. The two states' parabolas cross 0.04 eV up, which is the classical barrier to capture without light. Any error in HSE06's gap passes into these energies.", "At a charge of +1 at least one starting structure didn't settle, or rearranged the whole cell, and is left out. At a charge of −1 or above, the vacancy's holes can bond the anions around it in many ways. So further starting structures brought those anions together, or moved one towards the empty site. The most promising new structures, if any, were also relaxed in r²SCAN, and count where it finds them clearly lower. A still lower one isn't ruled out. That near the valence-band top, and at so high a charge, (+3/+2) may not lie in the gap at all, given the error of the correction for the cell's size.", "The closed shell at a charge of −1 came out unstable beside a stable open one, from whose structure it wasn't started. So a lower form or spin of it may have been missed, and its energy and levels aren't settled. That charge may be the lowest in mid-gap, so the energy there isn't settled. By this method a hole also traps itself in the perfect crystal, by 0.35 eV, so no more than the rest of its depth binds it to the defect.", "These numbers aren't settled, and are only for information. The charges that came out stable are +3, +2, +1, 0, −2 and −3. With the Fermi level at the valence-band top, the formation energy came out at 7.46 eV at a charge of −1. Counted from the valence-band top, the runs put the level (0/−2) at 1.88 eV. In mid-gap the formation energy came out at 5.34 eV.", "The size correction reaches 2.3 eV, so the energy at a charge of −3 is less sure. The level (+3/+2) lies inside r²SCAN's own valence band, and would leave the gap if it moved with that edge to HSE06's. By this method, the last hole at a charge of +3 is bound hardly more deeply, if at all, than one that traps itself in the perfect crystal, which gains 0.35 eV with its self-interaction avoided. So it may belong or pass to the host, and that charge may not be stable. Its structure at a charge of −1 isn't described here, and may differ by bonds that are broken or made. Only the nearest neighbours are listed, so longer bonds may be left out. HSE06 often makes so wide a gap too narrow, by a few tenths of an eV or, in the widest, by over 2 eV, so levels may lie further from one edge or both than is given, and one just inside the true gap may be missed. The edges' error also passes into the formation energies of charged states, and of those with a shallow or localised carrier.", "The remaining notes are on the crystal's structure and ground state.", "Another structure of this formula, one from Alexandria in space group R-3, lies 19 meV per atom below the crystal."]}, "run_times": {"this_property": ["Our DFT code, r²SCAN single point (40 atoms, 3×3×3 k-mesh): 15 s on 4 vCPUs (Intel Xeon Platinum 8259CL).", "Our DFT code, HSE06 single point with band energies (40 atoms, 3×3×3 k-mesh, bands at 2 k-points): 2.5 min on 16 vCPUs (AMD EPYC).", "Our DFT code, r²SCAN single point with band energies (40 atoms, 32 k-points, bands at 4 k-points): 28 s on 4 vCPUs (AMD EPYC).", "Our DFT code, r²SCAN DFPT Γ-point phonons, permittivity and Born charges with their ground state (40 atoms, 32 k-points, further k-points of its own for the field's response): 2.5 min on 16 vCPUs (AMD EPYC).", "pydefect, finite-size charge corrections, 74 runs: 2 to 5 s each on 4 vCPUs (AMD EPYC), summing to 3.5 min.", "Its runs, timed or not, include those on the perfect crystal, and any on an element, but not those behind its hull of competing phases."]}}